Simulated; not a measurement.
{"formula": "LiAlAs2O7", "space_group": "C2", "property": "lattice thermal conductivity", "of": {"temperature_K": 600}, "method": {"name": "the phonons' Boltzmann equation with three-phonon, four-phonon and isotope scattering, and wave-like tunnelling between branches, on forces from r²SCAN", "program": "The DFT code, phono3py 4.13 and FourPhonon 1.3, with our own scripts for the force constants", "known_error": "In our test of r²SCAN near 300 K on 7 crystals with such strongly damped phonons, it was typically a factor of 1.4 from the measured value, and mostly too low."}, "notes": ["The crystal is taken as perfectly ordered, and any mixing of its elements on one kind of site, as in a solid solution, would usually lower the conductivity, and greatly if their masses differ widely.", "The conductivity is a mean over directions, for the perfect lattice as it is at 0 K, whether or not that survives to this temperature.", "The force constants were fitted to the forces in 142 randomly displaced supercells, with Born charges found by perturbation theory with r²SCAN.", "The strongest bonds set the cubic forces' share, which says little of a loosely held atom.", "The carriers' medians are weighted by the heat that each mode carries, and that of the free path needn't be the product of the other two. These medians follow whichever modes still carry the heat, so more scattering can raise them.", "Branches are counted from the lowest at each wavevector.", "The phonons' mesh has 770 wavevectors, and a listed mode's share of the heat is that of all its equivalent wavevectors together. The modes nearest Γ also stand for the longer waves that the mesh misses, so their shares, and those of the lowest frequencies, depend on the mesh. The four-phonon rates are sampled at random, so the lifetime and share of a mode that is scattered mostly that way can be far off.", "Tunnelling between branches is in the conductivity, and is left out of the shares of the heat and of the medians.", "An element's sites are numbered in the order in which the structure lists them.", "Wavevectors q are in the reciprocal axes of the conventional cell.", "The remaining notes are on the crystal's structure and ground state.", "The gap in r²SCAN is typically 20 to 30% too narrow, by our tests."], "caution": "Some of these results are doubtful; see the notes after them.", "values": {"conductivity_W_per_m_K": 2.7, "conductivity_by_axis_W_per_m_K": {"a": 2.7, "b": 2.4, "c": 3.0}, "principal_conductivities_W_per_m_K": [2.4, 2.6, 3.1], "isotopically_pure_conductivity_W_per_m_K": 2.7, "conductivity_in_100_nm_grains_W_per_m_K": 2.4, "conductivity_by_axis_within_one_100_nm_grain_W_per_m_K": {"a": 2.5, "b": 2.2, "c": 2.7}, "frequency_below_which_heat_is_carried_in_100_nm_grains_cm-1": {"50%": 99, "90%": 339}, "percent_of_heat_by_the_lowest_three_branches_in_100_nm_grains": 62, "lattice_thermal_diffusivity_mm2_per_s": 0.79, "isochoric_heat_capacity_MJ_per_m3_K": 3.41, "heat_carriers": {"median_free_path_nm": 5.4, "median_speed_km_per_s": 3.3, "median_lifetime_ps": 1.6, "percent_of_heat_capacity_that_carries_half_the_heat": 1.1}, "frequency_below_which_heat_is_carried_cm-1": {"50%": 85, "90%": 322}, "percent_of_heat_by_frequency_cm-1": {"0 to 50": 24, "50 to 100": 33, "100 to 150": 16, "150 to 200": 8, "200 to 250": 5, "250 to 300": 2, "300 to 350": 4, "350 to 400": 2, "400 to 450": 1, "over 450": 5}, "percent_of_heat_by_branch": {"1": 16, "2": 35, "3": 16, "4": 6, "5": 3, "6": 4, "7 to 33": 20}, "modes_that_carry_the_most_heat": [{"branch": 2, "at": "q = (0, 1/5, 1/11)", "equivalent_wavevectors": 4, "frequency_cm-1": 45, "speed_km_per_s": 4.0, "lifetime_ps": 14, "percent_of_heat": 3.5}, {"branch": 3, "at": "q = (0, 1/5, 0)", "equivalent_wavevectors": 2, "frequency_cm-1": 57, "speed_km_per_s": 6.6, "lifetime_ps": 6.9, "percent_of_heat": 3.1}, {"branch": 3, "at": "q = (0, 0, 1/11)", "equivalent_wavevectors": 2, "frequency_cm-1": 52, "speed_km_per_s": 7.4, "lifetime_ps": 6.2, "percent_of_heat": 2.6}, {"branch": 2, "at": "q = (1/7, 0, −1/11)", "equivalent_wavevectors": 2, "frequency_cm-1": 34, "speed_km_per_s": 3.8, "lifetime_ps": 20, "percent_of_heat": 2.4}, {"branch": 2, "at": "q = (0, 0, 1/11)", "equivalent_wavevectors": 2, "frequency_cm-1": 31, "speed_km_per_s": 4.2, "lifetime_ps": 16, "percent_of_heat": 2.2}, {"branch": 2, "at": "q = (1/7, 1/5, 0)", "equivalent_wavevectors": 4, "frequency_cm-1": 43, "speed_km_per_s": 4.1, "lifetime_ps": 6.1, "percent_of_heat": 1.6}, {"branch": 2, "at": "q = (1/7, 1/5, −1/11)", "equivalent_wavevectors": 4, "frequency_cm-1": 49, "speed_km_per_s": 4.0, "lifetime_ps": 6.8, "percent_of_heat": 1.6}, {"branch": 2, "at": "q = (0, 1/5, 0)", "equivalent_wavevectors": 2, "frequency_cm-1": 34, "speed_km_per_s": 4.0, "lifetime_ps": 8.9, "percent_of_heat": 1.5}], "heat_capacity_weighted_anharmonic_linewidth_percent_of_frequency": 6.1, "cubic_forces_at_classical_thermal_displacements_percent_of_harmonic": 20, "four_phonon_percent_of_heat_carrying_phonons_scattering": 23, "tunnelling_percent_of_conductivity": 31}, "structure": {"cell": {"a": 6.595, "b": 8.008, "c": 4.642, "beta": 104.28}, "sites": [["Li", "2a", 0, 0, 0], ["Al", "2a", 0, 0.3749, 0], ["As", "4c", 0.2142, 0.7175, 0.406], ["O", "2b", 0, 0.8115, 0.5], ["O", "4c", 0.1056, 0.1972, 0.2706], ["O", "4c", 0.1487, 0.5302, 0.2641], ["O", "4c", 0.2459, 0.3583, 0.8418]], "relaxed_in": "r²SCAN", "starting_structure": "a calculated one from the Materials Project"}, "ground_state": {"method": "r²SCAN", "program": "dft", "energy_above_hull_meV_per_atom": 0, "magnetic_order": "none"}, "notes_on_the_results": {"notes": ["The direction of the lowest principal value lies along b.", "The conductivity would be 24% higher without four-phonon scattering, and unchanged in the relaxation-time approximation.", "Our own correction for the longest sound waves, which phono3py's mesh samples poorly, gives 9% of the conductivity.", "The grains' walls are taken to scatter every phonon. The conductivity in grains includes 0.83 W/(m K) of tunnelling, which was calculated again with the walls' scattering added to the modes' widths. The values by axis within one grain include tunnelling.", "Tunnelling isn't calculated again for the mean values without four-phonon scattering and with one isotope of each element, but is held at 0.82 W/(m K).", "By the fitted force constants, the lowest optical mode at Γ is 79 cm⁻¹, with 54% of its kinetic energy on O (23% on O3 and 13% on O2) and 40% on Li; and the lowest mode of the waves that double the cell, at q = (1/2, 1/2, 1/2), is 81 cm⁻¹, with 57% of its kinetic energy on O (33% on O3 and 13% on O1) and 31% on As. A mode can be low because its atoms are heavy, so these shares needn't show which atom is held most loosely.", "At 600 K its phonons are strongly damped. Heat then also shifts their frequencies, which is left out, and can change the value by a third or more.", "A separate calculation of its harmonic spectrum, by frozen waves, found no imaginary mode at its own wavevectors."]}, "run_times": {"this_property": ["Drawing of randomly displaced supercells: 2 s on 4 vCPUs (AMD EPYC).", "r²SCAN single point, 126 runs: from 8 s (33 atoms, 2×2×2 k-mesh) to 24 s (33 atoms, 24 k-points) on 4 vCPUs (AMD EPYC), summing to 31 min.", "r²SCAN single point, 20 runs (55 atoms): from 7 s (9 k-points) to 11 s (12 k-points) on 16 vCPUs (AMD EPYC), summing to 2.8 min.", "r²SCAN DFPT permittivity and Born charges with their ground state (11 atoms, 80 k-points, further k-points of its own for the field's response): 8 s on 16 vCPUs (AMD EPYC).", "phono3py and FourPhonon, phonon Boltzmann transport with three-phonon scattering and randomly sampled four-phonon processes, after a fit of force constants to given forces (11 atoms, 770 three-phonon q-points): 6.7 min on 16 vCPUs (AMD EPYC).", "Together these used 4.6 vCPU-hours."]}}